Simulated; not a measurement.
{"formula": "Li3AsO4", "space_group": "Pmn2_1", "property": "infrared spectrum", "method": {"name": "r²SCAN, from the harmonic vibrations at Γ and the Born charges", "program": "dft", "known_error": "In our tests of r²SCAN on 200 measured infrared and Raman lines of 41 crystals, half of the frequencies were within 1.6% and nine in ten within 7%, soft ones worst, but no intensity was compared with a measurement."}, "notes": ["By symmetry, the optical modes are 10A2, seen in Raman spectra alone; and 13A1 + 9B1 + 13B2, seen in both Raman and infrared spectra.", "Only a few kinds of bond are examined in naming a mode's motion, so it may also stretch others.", "The lines are at their harmonic, transverse frequencies. Stability away from Γ wasn't calculated. Intensities are areas, averaged over directions and for a mole of the formula as it's written. A relative one has the largest as 100, and is null where symmetry forbids the line. Brackets give the direction of the field that is absorbed. Only the main shares of the kinetic energy are given.", "The remaining notes are on the crystal's structure and ground state.", "The gap in r²SCAN is typically 20 to 30% too narrow, by our tests."], "caution": "Some of these results are doubtful; see the notes after them.", "structure": {"cell": {"a": 6.25, "b": 5.366, "c": 4.943}, "sites": [["Li", "2a", 0, 0.1655, 0], ["Li", "4b", 0.2478, 0.331, 0.4999], ["As", "2a", 0, 0.8296, 0.4924], ["O", "2a", 0, 0.1285, 0.602], ["O", "2a", 0, 0.8245, 0.1498], ["O", "4b", 0.2219, 0.6804, 0.6047]], "relaxed_in": "r²SCAN", "starting_structure": "a calculated one from the Materials Project"}, "values": {"infrared_active_lines": 35, "strongest_line_cm-1": 416, "its_intensity_km_per_mol": 624, "total_intensity_km_per_mol": 3650, "highest_polar_longitudinal_frequency_cm-1": 899, "lines": [{"frequency_cm-1": 133, "symmetry": "A2", "relative_intensity": null, "raman_active": true, "kinetic_energy": "As 57%, O 37%", "motion": "shifts AsO₄ groups"}, {"frequency_cm-1": 145, "symmetry": "A1 (∥ c)", "relative_intensity": 0, "raman_active": true, "kinetic_energy": "As 61%, O 34%", "motion": "shifts AsO₄ groups"}, {"frequency_cm-1": 156, "symmetry": "B2 (∥ b)", "relative_intensity": 0, "raman_active": true, "kinetic_energy": "As 65%, O 31%", "motion": "shifts AsO₄ groups"}, {"frequency_cm-1": 190, "symmetry": "A2", "relative_intensity": null, "raman_active": true, "kinetic_energy": "O 77%, Li 23%", "motion": "turns AsO₄ groups"}, {"frequency_cm-1": 225, "symmetry": "A1 (∥ c)", "relative_intensity": 0, "raman_active": true, "kinetic_energy": "O 75%, Li 20%", "motion": "turns AsO₄ groups"}, {"frequency_cm-1": 250, "symmetry": "B1 (∥ a)", "relative_intensity": 0, "raman_active": true, "kinetic_energy": "O 87%", "motion": "turns AsO₄ groups"}, {"frequency_cm-1": 251, "symmetry": "B2 (∥ b)", "relative_intensity": 0, "raman_active": true, "kinetic_energy": "O 90%", "motion": "turns AsO₄ groups"}, {"frequency_cm-1": 253, "symmetry": "A2", "relative_intensity": null, "raman_active": true, "kinetic_energy": "O 84%", "motion": "turns AsO₄ groups"}, {"frequency_cm-1": 300, "symmetry": "B1 (∥ a)", "relative_intensity": 0, "raman_active": true, "kinetic_energy": "O 74%, Li 20%", "motion": "turns AsO₄ groups"}, {"frequency_cm-1": 311, "symmetry": "A2", "relative_intensity": null, "raman_active": true, "kinetic_energy": "O 56%, Li 44%"}, {"frequency_cm-1": 336, "symmetry": "B2 (∥ b)", "relative_intensity": 0, "raman_active": true, "kinetic_energy": "Li 53%, O 47%"}, {"frequency_cm-1": 340, "symmetry": "B1 (∥ a)", "relative_intensity": 2, "raman_active": true, "kinetic_energy": "O 64%, Li 23%"}, {"frequency_cm-1": 340, "symmetry": "A1 (∥ c)", "relative_intensity": 0, "raman_active": true, "kinetic_energy": "O 75%, Li 25%"}, {"frequency_cm-1": 358, "symmetry": "B2 (∥ b)", "relative_intensity": 2, "raman_active": true, "kinetic_energy": "Li 53%, As 24%, O 23%"}, {"frequency_cm-1": 368, "symmetry": "A1 (∥ c)", "relative_intensity": 3, "raman_active": true, "kinetic_energy": "Li 50%, As 28%, O 22%"}, {"frequency_cm-1": 375, "symmetry": "A2", "relative_intensity": null, "raman_active": true, "kinetic_energy": "Li 61%, O 37%"}, {"frequency_cm-1": 382, "symmetry": "B1 (∥ a)", "relative_intensity": 3, "raman_active": true, "kinetic_energy": "O 56%, Li 39%"}, {"frequency_cm-1": 391, "symmetry": "A1 (∥ c)", "relative_intensity": 0, "raman_active": true, "kinetic_energy": "Li 67%, O 30%"}, {"frequency_cm-1": 409, "symmetry": "B2 (∥ b)", "relative_intensity": 0, "raman_active": true, "kinetic_energy": "O 61%, Li 33%", "motion": "bends AsO₄ groups"}, {"frequency_cm-1": 416, "symmetry": "A1 (∥ c)", "relative_intensity": 100, "raman_active": true, "kinetic_energy": "Li 55%, O 43%"}, {"frequency_cm-1": 419, "symmetry": "A2", "relative_intensity": null, "raman_active": true, "kinetic_energy": "Li 79%, O 21%"}, {"frequency_cm-1": 422, "symmetry": "B2 (∥ b)", "relative_intensity": 0, "raman_active": true, "kinetic_energy": "Li 51%, O 49%"}, {"frequency_cm-1": 428, "symmetry": "B1 (∥ a)", "relative_intensity": 58, "raman_active": true, "kinetic_energy": "Li 88%"}, {"frequency_cm-1": 433, "symmetry": "B1 (∥ a)", "relative_intensity": 2, "raman_active": true, "kinetic_energy": "Li 87%"}, {"frequency_cm-1": 434, "symmetry": "A1 (∥ c)", "relative_intensity": 9, "raman_active": true, "kinetic_energy": "Li 55%, O 43%"}, {"frequency_cm-1": 451, "symmetry": "B2 (∥ b)", "relative_intensity": 94, "raman_active": true, "kinetic_energy": "O 57%, Li 38%", "motion": "bends AsO₄ groups"}, {"frequency_cm-1": 457, "symmetry": "A2", "relative_intensity": null, "raman_active": true, "kinetic_energy": "Li 83%, O 17%"}, {"frequency_cm-1": 462, "symmetry": "A1 (∥ c)", "relative_intensity": 17, "raman_active": true, "kinetic_energy": "Li 56%, O 41%"}, {"frequency_cm-1": 473, "symmetry": "A2", "relative_intensity": null, "raman_active": true, "kinetic_energy": "Li 65%, O 34%"}, {"frequency_cm-1": 478, "symmetry": "A1 (∥ c)", "relative_intensity": 0, "raman_active": true, "kinetic_energy": "Li 83%"}, {"frequency_cm-1": 480, "symmetry": "B1 (∥ a)", "relative_intensity": 23, "raman_active": true, "kinetic_energy": "Li 58%, O 37%"}, {"frequency_cm-1": 484, "symmetry": "B2 (∥ b)", "relative_intensity": 26, "raman_active": true, "kinetic_energy": "Li 89%"}, {"frequency_cm-1": 498, "symmetry": "B1 (∥ a)", "relative_intensity": 34, "raman_active": true, "kinetic_energy": "Li 61%, O 39%"}, {"frequency_cm-1": 513, "symmetry": "B2 (∥ b)", "relative_intensity": 0, "raman_active": true, "kinetic_energy": "Li 80%, O 15%"}, {"frequency_cm-1": 524, "symmetry": "B2 (∥ b)", "relative_intensity": 1, "raman_active": true, "kinetic_energy": "Li 72%, O 22%"}, {"frequency_cm-1": 529, "symmetry": "A1 (∥ c)", "relative_intensity": 1, "raman_active": true, "kinetic_energy": "Li 69%, O 24%"}, {"frequency_cm-1": 536, "symmetry": "A2", "relative_intensity": null, "raman_active": true, "kinetic_energy": "O 59%, Li 35%", "motion": "bends AsO₄ groups"}, {"frequency_cm-1": 796, "symmetry": "B1 (∥ a)", "relative_intensity": 73, "raman_active": true, "kinetic_energy": "O 80%, As 20%", "motion": "stretches As–O antisymmetrically"}, {"frequency_cm-1": 800, "symmetry": "A1 (∥ c)", "relative_intensity": 39, "raman_active": true, "kinetic_energy": "O 85%", "motion": "stretches As–O antisymmetrically"}, {"frequency_cm-1": 805, "symmetry": "A1 (∥ c)", "relative_intensity": 16, "raman_active": true, "kinetic_energy": "O 81%, As 19%", "motion": "stretches As–O antisymmetrically"}, {"frequency_cm-1": 809, "symmetry": "A1 (∥ c)", "relative_intensity": 15, "raman_active": true, "kinetic_energy": "O 95%", "motion": "stretches As–O"}, {"frequency_cm-1": 811, "symmetry": "B2 (∥ b)", "relative_intensity": 0, "raman_active": true, "kinetic_energy": "O 88%", "motion": "stretches As–O"}, {"frequency_cm-1": 821, "symmetry": "B2 (∥ b)", "relative_intensity": 22, "raman_active": true, "kinetic_energy": "O 84%", "motion": "stretches As–O"}, {"frequency_cm-1": 825, "symmetry": "A2", "relative_intensity": null, "raman_active": true, "kinetic_energy": "O 77%, As 22%", "motion": "stretches As–O antisymmetrically"}, {"frequency_cm-1": 826, "symmetry": "B2 (∥ b)", "relative_intensity": 40, "raman_active": true, "kinetic_energy": "O 84%", "motion": "stretches As–O antisymmetrically"}]}, "ground_state": {"method": "r²SCAN", "program": "dft", "energy_above_hull_meV_per_atom": 0, "magnetic_order": "none"}, "notes_on_the_results": {"notes": ["The second strongest line, at 451 cm⁻¹, is 94% as strong as the strongest, so a small error could make them change places.", "The Born charges, as means over directions and each element's atoms, are 1.04 for Li, 3.14 for As and −1.56 for O. A line's dipole needn't follow from the mean Born charges, since their principal values run from −2.14 to −1.19 for O."]}, "run_times": {"this_property": ["r²SCAN DFPT Γ-point phonons, permittivity and Born charges with their ground state (16 atoms, 72 k-points, further k-points of its own for the field's response): 28 s on 16 vCPUs (AMD EPYC)."]}}